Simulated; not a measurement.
{"formula": "Rh3AgZn4", "space_group": "P4/mmm", "property": "electric field gradients and quadrupole couplings", "method": {"name": "r²SCAN", "program": "dft", "known_error": "In our tests on 74 crystals, 83 quadrupole couplings of various elements lay typically 10% from the measured ones, and within 25% four times in five, though small ones can be far off."}, "caution": "Some of these results are doubtful; see the notes after them.", "values": {"sites": null}, "structure": {"cell": {"a": 3.042, "c": 11.955}, "sites": [["Rh", "1a", 0, 0, 0], ["Rh", "2g", 0, 0, 0.2456], ["Ag", "1b", 0, 0, 0.5], ["Zn", "2h", 0.5, 0.5, 0.1206], ["Zn", "2h", 0.5, 0.5, 0.3582]], "relaxed_in": "r²SCAN", "starting_structure": "a calculated one from the Alexandria database"}, "ground_state": {"method": "r²SCAN", "program": "dft", "energy_above_hull_meV_per_atom": 26, "magnetic_order": "none"}, "notes_on_the_results": {"notes": ["The gradients are for atoms at rest. Vzz is the tensor's principal value of largest size, in 10²¹ V/m², and η its asymmetry. C_Q is the size of eQVzz/h, for ⁶⁷Zn, which has spin 5/2 and Q = +122 mb (Stone, IAEA, INDC(NDS)-0833, 2021). A site's number counts its element's sites in the structure's order. None is given as a value, since a gradient at Zn didn't settle.", "The gradient at Zn1 didn't settle, since its Vzz of about 0.00 changes by 0.04 on a coarser mesh of k-points.", "At Zn2, Vzz = +2.39 along c (towards a neighbouring Zn) and η = 0, so ⁶⁷Zn has C_Q = 7.04 MHz and its highest NQR line at 2.11 MHz.", "Vzz at other sites: Rh1 −0.71, Rh2 +1.80, Ag −6.26.", "At another element's site that isn't called unsure, a coarser mesh of k-points may change the gradient by up to a quarter, or by 0.04 × 10²¹ V/m² where it is small.", "The remaining notes are on the crystal's structure and ground state.", "The crystal lies 26 meV per atom above another structure of this formula, one built by analogy with a form of MgRh₃Zn₄, in space group P4/mmm too but with its atoms arranged differently."]}, "run_times": {"this_property": ["r²SCAN single point with electric field gradients (8 atoms, 3,610 k-points): 16 s on 16 vCPUs (AMD EPYC).", "r²SCAN single point with electric field gradients (8 atoms, 1,734 k-points): 35 s on 4 vCPUs (AMD EPYC).", "Together these used 6.6 vCPU-minutes."]}}